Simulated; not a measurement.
{"formula": "MoSeS", "space_group": "P-3m1", "property": "point defect", "of": {"defect": "Ni on Mo's site"}, "method": {"name": "r²SCAN+rVV10 supercell at one k-point, searched from several starting structures in PBEsol, corrected for its size, and set against HSE06's band edges", "program": "VASP 6.6.1, with our DFT code for the band edges and the permittivity, and pydefect 0.10.1 for the correction", "known_error": "Twenty-nine levels of Ti to Cu, nearly all in tetrahedral semiconductors, were 0.2 eV from measured ones on average, but both in gaps of over 3.5 eV were 0.8 too high; formation energies were 0.5 eV off for Schottky and Frenkel pairs, nearly all in halides, and a like calculation of neutral oxygen vacancies was 0.8 eV off."}, "notes": ["Charges from +2 to −4 were calculated, in a supercell of 54 atoms whose images lie 9.7 Å apart. There, at one mean-value k-point, away from Γ, VASP relaxed 38 defect structures with PBEsol, and then, with r²SCAN+rVV10, the best at each charge that the defect held. A relaxation stops, often at its first step in the second functional, once it is predicted to gain under 4 meV more in the first or 8 meV in the second, and that gain is counted. One that runs out of steps may have up to 50 meV left. The size correction (after Kumagai and Oba) uses a static permittivity of 6.3 to 15.8 by axis."], "caution": "Some of these results are doubtful; see the notes after them.", "structure": {"cell": {"a": 3.238, "c": 12.775}, "sites": [["Mo", "2d", "1/3", "2/3", 0.2401], ["Se", "2d", "1/3", "2/3", 0.6276], ["S", "2d", "1/3", "2/3", 0.8791]], "relaxed_in": "r²SCAN+rVV10", "starting_structure": "a calculated one from the Open Quantum Materials Database"}, "values": {"host_band_gap_eV": 1.26, "stable_charges": [1, 0, -1, -2], "further_charges_may_be_stable": true, "transition_levels": [{"charges": "+1/0", "above_valence_band_eV": 0.06, "below_conduction_band_eV": 1.21}, {"charges": "0/-1", "above_valence_band_eV": 0.55, "below_conduction_band_eV": 0.72}, {"charges": "-1/-2", "above_valence_band_eV": 1.04, "below_conduction_band_eV": 0.23}], "formation_energy_with_fermi_level_at_valence_band_top_eV": {"+2": 3.25, "+1": 2.69, "0": 2.75, "-1": 3.3, "-2": 4.33, "-3": 5.92, "-4": 7.42}, "formation_energy_with_fermi_level_in_mid_gap_eV": 2.67, "growth_for_these_energies": {"favours_the_defect": "most", "chemical_potentials_from_elements_at_0_K_eV": {"Ni": -0.57, "Mo": -1.8}, "in_equilibrium_with": ["the phases into which the crystal would decompose, in its place", "solid MoS₂ from the Materials Project", "solid Mo₃Se₄S₂ from our own calculations", "solid NiSe₂ from the Materials Project"]}, "unpaired_electrons": {"+1": 1, "0": null, "-1": null, "-2": null}, "capture_of_a_carrier": {"charge_before": 0, "captures": "electron", "zero_phonon_line_eV": 0.72, "relaxation_energy_eV": 0.07, "mean_phonon_energy_meV": null, "huang_rhys_factor": null, "classical_barrier_to_nonradiative_capture_eV": null, "emission_peak_if_radiative_eV": 0.65, "emission_width_at_300_K_eV": 0.14}}, "ground_state": {"method": "r²SCAN+rVV10", "program": "our DFT code", "energy_above_hull_meV_per_atom": 10, "magnetic_order": "none"}, "notes_on_the_results": {"notes": ["Aligned by the mean electrostatic potential, HSE06's valence-band top lies 0.25 eV below r²SCAN+rVV10's, and its conduction-band bottom 0.18 eV above r²SCAN+rVV10's, whose gap is 0.83 eV with the supercell's settings. Unless it is said below, a deep level stays put while those edges move, so its depth changes by that edge's shift.", "At a charge of −2, it has 3 S at 2.19 to 2.35 Å and 2 Se at 2.33 Å, where Mo had 3 S at 2.41 Å and 3 Se at 2.52 Å (of which 1 Se is now 3.36 Å away), and lies 0.6 Å off the site. At a charge of −1, with one unpaired electron and 61% of the atoms' spin on two Mo, it has 3 S at 2.20 to 2.37 Å and 2 Se at 2.34 Å, where Mo had 3 S at 2.41 Å and 3 Se at 2.52 Å (of which 1 Se is now 3.35 Å away), and lies 0.6 Å off the site. At a charge of 0, with two unpaired electrons and 74% of the atoms' spin on four Mo, it has 3 S at 2.20 to 2.36 Å and 2 Se at 2.36 Å, where Mo had 3 S at 2.41 Å and 3 Se at 2.52 Å (of which 1 Se is now 3.35 Å away), and lies 0.6 Å off the site. At a charge of +1, with one unpaired electron and 58% of the atoms' spin on two Mo, it has 2 S at 2.24 Å and 3 Se at 2.32 to 2.50 Å, where Mo had 3 S at 2.41 Å and 3 Se at 2.52 Å (of which 1 S is now 3.26 Å away), and lies 0.5 Å off the site.", "At a charge of −4 it or the atoms near it can rearrange, but the best such structure that was found misses being stable by 0.56 eV where it comes nearest: it has 3 S at 2.19 to 2.43 Å and 2 Se at 2.32 Å, where Mo had 3 S at 2.41 Å and 3 Se at 2.52 Å (of which 1 Se is now 3.39 Å away), and lies 0.6 Å off the site.", "These energies put the crystal 10 meV per atom above its competing phases of other formulas, which is within the functional's error, so it is taken as level with them, which narrows the chemical potentials' range or fixes them.", "At a charge of 0 the defect can capture an electron from the conduction-band bottom, which frees 0.72 eV. The atoms then move, by 1.8 amu^½ Å in mass-weighted distance, and give 0.07 eV to phonons, so the emission peaks at 0.65 eV. They relax too little within the cell for the phonons' energy to be told from noise, but by a classical estimate the band is 0.14 eV wide at half its height at 300 K. As it came, that energy is 23 meV, for a Huang–Rhys factor of 2.9, which is only for information. The two states' parabolas cross 1.5 eV up, which is the classical barrier to capture without light. Any error in HSE06's gap passes into these energies. This isn't the light of a transition within Ni's own d or f shells, which wasn't calculated. With so little relaxation the barrier can't be told from noise either. In our tests in GaN, this method's emission peaks were 0.15 to 0.9 eV too low.", "Where Ni has a partly filled d or f shell, its levels are less sure, since r²SCAN misplaces such a shell. The spin isn't settled, since with no unpaired electrons the charge of 0 lies only about 0.05 eV higher than with two; and with three unpaired electrons the charge of −1 lies only about 0.13 eV higher than with one; and with two unpaired electrons the charge of −2 lies only about 0.12 eV higher than with none. At a charge of −4 a state with two unpaired electrons lay lowest in PBEsol, but had some of its charge in a band. So the one that was kept, with no unpaired electrons, may be an excited state, and that charge more stable than it seems. That near the conduction-band bottom, and at so high a charge, (−1/−2) may not lie in the gap at all, given the error of the correction for the cell's size.", "At a charge of +2 and −3, where it isn't stable, the last carriers may be the band's own, which only so small a cell holds near the defect. The level (+1/0) lies inside r²SCAN's own valence band, and would leave the gap if it moved with that edge to HSE06's. The level (+1/0) lies so near the valence-band top that the charge +1 may not be stable. Only the nearest neighbours are listed, so longer bonds may be left out.", "The remaining notes are on the crystal's structure and ground state.", "At its size, the gap in r²SCAN+rVV10 is typically 20 to 40% too narrow, by our tests, and can be under half the real one."]}, "run_times": {"this_property": ["Our DFT code, r²SCAN single point, 2 runs (6 atoms): 5 s (98 k-points) and 9 s (432 k-points) on 4 vCPUs.", "Our DFT code, r²SCAN single point with band energies, 3 runs (6 atoms, 225 k-points): from 5 s (bands at 21 k-points) to 13 s (bands at 179 k-points) on 4 vCPUs (AMD EPYC), summing to 26 s.", "Our DFT code, HSE06 single point with band energies (6 atoms, 225 k-points, bands at 1 k-point): 59 s on 16 vCPUs (AMD EPYC).", "Our DFT code, HSE06 single point (6 atoms, 225 k-points): 38 s on 16 vCPUs (AMD EPYC).", "Our DFT code, r²SCAN single point with band energies (6 atoms, 225 k-points, bands at 4 k-points): 6 s on 4 vCPUs (AMD EPYC).", "Our DFT code, r²SCAN DFPT Γ-point phonons, permittivity and Born charges with their ground state (6 atoms, 225 k-points, further k-points of its own for the field's response): 25 s on 16 vCPUs (AMD EPYC).", "pydefect, finite-size charge corrections, 53 runs: 2 to 3 s each on 4 vCPUs, summing to 2.0 min.", "Its runs, timed or not, include those on the perfect crystal, and any on an element, but not those behind its hull of competing phases."]}}